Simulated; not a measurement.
{"material": "Al0.67Sc0.33N with Ga on 8.33% of the cation sites, as a (0001) film at -3% biaxial strain", "wanted": "its permittivity, stiffness and piezoelectric constants", "series": ["Al0.67Sc0.33N with 4 X on cation sites, in a cell of 48 formula units, as a film at -3% strain: the element X changes", "Al0.67Sc0.33N with 4 Ga on cation sites, in a cell of 48 formula units, as a film: the strain changes", "Al0.67Sc0.33N with n Ga on cation sites, in a cell of 48 formula units, as a film at -3% strain: the number n changes"], "method": "Plane-wave PAW DFT in our DFT code, at 0 K, in a neutral periodic cell of 48 formula units, Al28Sc16Ga4N48, with a smooth cutoff centred at 570 eV (510 in HSE06). Structures were searched with the learned potential PET-MAD, and relaxed on the forces of r²SCAN+rVV10. The cations are in one fixed quasi-random arrangement. The film is a bulk cell with no surfaces, whose plane is held at this strain from the same composition's stress-free wurtzite phase (positive is tensile). Its height is free. Values in r²SCAN, PBEsol and LDA are each relaxed again in that functional, on its own lattice. Gaps are between the last filled and the first empty level on four k-points that include Γ, after a search for lower electronic states, and HSE06's are on the r²SCAN+rVV10 structures. Optical permittivities and Born charges are by perturbation theory, on k-points that our DFT code refines. The ions' harmonic response, the stiffness and the Berry phases are by finite differences on the k-point (¼, ¼, ¼).", "definitions": "Permittivities are relative and at fixed strain, stiffnesses are at fixed field, and piezoelectric constants are the proper ones. All are those of one domain, with no part from moving walls, hopping defects or a change of phase. Axis 3 is c, from a cation to the anion that it bonds along c, and the tensors are averaged about it. d33f = e33/C33 and e31f = e31 − e33·C13/C33 are a clamped film's, kt² = e33²/(e33² + ε₀·ε33·C33), and the sound speed is the longitudinal one at open circuit. Stiffnesses are the slopes of the stress in the strained state, and C13 is that of σ3. The effective polar frequency is that at which one vibration with all the Born charges' strength would give the ions' part of the permittivity. The shifts are means along axis 3, for a field or a strain along it, and linearity is tested only there. Coordinations are Hoppe's effective ones.", "known_errors": ["Mean errors of r²SCAN+rVV10 against measurements at room temperature, with marks that were set beforehand: undoped wurtzites' stiffness, 5% on 15 values (mark 10%); undoped wurtzites' piezoelectric constants, 17% on 6 values (mark 20%); undoped wurtzites' static permittivity, 8% on 5 values (mark 15%); AlScN's stiffness, 5% on 14 values (mark 10%) and 8% on 6 changes with doping (mark 50%); AlScN's piezoelectric constants e, 10% on 11 values (mark 20%) and 22% on 2 changes with doping (mark 50%); AlScN's piezoelectric constants d, 13% on 7 values (mark 30%); d33 in wurtzite alloys other than AlScN, 57% on 4 values (mark 30%), which misses; their gain in d33, 37% on 6 changes with doping (mark 50%); AlN alloys' coupling, 36% on 7 values (mark 30%) and 65% on 2 changes with doping (mark 50%), which misses; AlN alloys' sound speed, 6% on 5 values (mark 7%) and 20% on 3 changes with doping (mark 50%); AlN alloys' static permittivity, 19% on 8 values (mark 20%); wurtzites' optical permittivity, 12% on 11 values (mark 10%) and 37% on 5 changes with doping (mark 50%), which misses.", "For AlN and its alloys alone, the sizes were off by these amounts: static permittivity −35 to +15% (9 values); constants e −13 to +24% (14 values); constants d −22 to +28% (9 values); coupling −4 to +94% (7 values); stiffness −16 to +14% (19 values); optical permittivity −6 to −3% (3 values).", "Most alloys' measured values are films' or resonators', and laboratories differ by up to about half, so that error may not all be the method's. Strained films, GaN's piezoelectric constants and hosts other than AlN, GaN and ZnO weren't checked against measurements.", "Against denser k-meshes, in three alloys, the semilocal permittivities, stiffnesses and e33 moved by 0.2% at most, and the shears' e by under 2%.", "In 8 polar cells VASP, along our DFT code's patterns of shifts, differed on average by 12.6% in the ions' part of ε33, 1.2% in e33 and 0.3% in C33.", "In 12 nitride alloys, the standard deviation between two or three quasi-random arrangements was 0 to 8% in e33, 1 to 12% in d33f and 0 to 5% in ε33."], "phases": {"wurtzite": {"static_permittivity_33": {"r²SCAN+rVV10": 11.25, "r²SCAN": 11.28, "PBEsol": 11.95, "LDA": 11.74}, "static_permittivity_11": {"r²SCAN+rVV10": 9.34, "r²SCAN": 9.36, "PBEsol": 9.91, "LDA": 9.74}, "optical_permittivity_33": {"r²SCAN+rVV10": 5.24, "r²SCAN": 5.22, "PBEsol": 5.72, "LDA": 5.67}, "optical_permittivity_11": {"r²SCAN+rVV10": 5.04, "r²SCAN": 5.02, "PBEsol": 5.48, "LDA": 5.44}, "e33_C_per_m2": {"r²SCAN+rVV10": 1.42, "r²SCAN": 1.34, "PBEsol": 1.46, "LDA": 1.58}, "e31_C_per_m2": {"r²SCAN+rVV10": -0.77, "r²SCAN": -0.75, "PBEsol": -0.77, "LDA": -0.8}, "e15_C_per_m2": {"r²SCAN+rVV10": -0.49, "r²SCAN": -0.47, "PBEsol": -0.48, "LDA": -0.5}, "d33f_pm_per_V": {"r²SCAN+rVV10": 4.8, "r²SCAN": 4.5, "PBEsol": 5.33, "LDA": 5.61}, "e31f_C_per_m2": {"r²SCAN+rVV10": -1.44, "r²SCAN": -1.37, "PBEsol": -1.5, "LDA": -1.62}, "thickness_coupling_kt2_percent": {"r²SCAN+rVV10": 6.4, "r²SCAN": 5.7, "PBEsol": 6.9, "LDA": 7.9}, "C33_GPa": {"r²SCAN+rVV10": 296, "r²SCAN": 298, "PBEsol": 274, "LDA": 282}, "C11_GPa": {"r²SCAN+rVV10": 335, "r²SCAN": 335, "PBEsol": 315, "LDA": 328}, "C12_GPa": {"r²SCAN+rVV10": 170, "r²SCAN": 168, "PBEsol": 165, "LDA": 174}, "C13_GPa": {"r²SCAN+rVV10": 139, "r²SCAN": 136, "PBEsol": 136, "LDA": 146}, "C44_GPa": {"r²SCAN+rVV10": 76, "r²SCAN": 76, "PBEsol": 70, "LDA": 73}, "sound_speed_along_c_km_per_s": {"r²SCAN+rVV10": 9.22, "r²SCAN": 9.23, "PBEsol": 8.91, "LDA": 8.97}, "gap_eV": {"r²SCAN+rVV10": 3.91, "r²SCAN": 3.93, "PBEsol": 3.48, "LDA": 3.46, "HSE06": 4.82}, "lattice_constants_A": {"r²SCAN+rVV10": [3.168, 5.19], "r²SCAN": [3.17, 5.202], "PBEsol": [3.173, 5.188], "LDA": [3.15, 5.138]}, "what_explains_them_in_r²SCAN+rVV10": {"c_over_a": 1.638, "mean_u": 0.379, "least_and_most_buckling_of_a_column_A": [0.46, 0.73], "volume_per_cation_site_A3": 22.56, "density_g_per_cm3": 3.721, "by_element": {"Al": {"coordination": 4.0, "bond_A": 1.886, "bader_charge_e": 2.5, "born_charge_11_33_e": [2.62, 2.72], "shift_against_N_pm_per_MV_per_cm": 0.21, "shift_against_N_pm_per_percent_of_strain": 0.61}, "Sc": {"coordination": 4.0, "bond_A": 2.05, "bader_charge_e": 1.87, "born_charge_11_33_e": [3.05, 3.15], "shift_against_N_pm_per_MV_per_cm": 0.32, "shift_against_N_pm_per_percent_of_strain": 1.91}, "Ga": {"coordination": 4.0, "bond_A": 1.938, "bader_charge_e": 1.64, "born_charge_11_33_e": [2.61, 2.8], "shift_against_N_pm_per_MV_per_cm": 0.27, "shift_against_N_pm_per_percent_of_strain": 0.68}, "N": {"coordination": 3.8, "bond_A": 1.929, "bader_charge_e": -2.21, "born_charge_11_33_e": [-2.77, -2.87]}}, "mean_stress_in_the_plane_GPa": -10.0, "effective_polar_frequency_11_33_per_cm": [628, 551], "ions'_part_of_the_permittivity_33": {"linear": 6.01, "between fields of ±1 MV/cm": 6.0}, "with_the_ions_clamped": {"e33_C_per_m2": -0.76, "C33_GPa": 410}, "ions'_part_of_e33_C_per_m2": {"linear": 2.18, "between strains of ±0.5%": 2.18}}}}, "changes": {"from": "Al0.67Sc0.33N with Ga on 8.33% of the cation sites, as a (0001) film at 0% biaxial strain", "the wurtzite phase's static permittivity along c": {"r²SCAN+rVV10": -1.82, "r²SCAN": -1.76, "PBEsol": -2.06, "LDA": -2.11, "methods_agree_on_the_sign": "yes"}, "the wurtzite phase's e33, in C/m²": {"r²SCAN+rVV10": -1.04, "r²SCAN": -1.01, "PBEsol": -1.13, "LDA": -1.18, "methods_agree_on_the_sign": "yes"}, "the wurtzite phase's d33 with its plane clamped, in pm/V": {"r²SCAN+rVV10": -6.83, "r²SCAN": -6.43, "PBEsol": -8.33, "LDA": -8.82, "methods_agree_on_the_sign": "yes"}, "the wurtzite phase's thickness coupling kt², in %": {"r²SCAN+rVV10": -13.4, "r²SCAN": -12.5, "PBEsol": -15.3, "LDA": -16.7, "methods_agree_on_the_sign": "yes"}, "the wurtzite phase's C33, in GPa": {"r²SCAN+rVV10": 85, "r²SCAN": 83, "PBEsol": 85, "LDA": 90, "methods_agree_on_the_sign": "yes"}}, "r²SCAN+rVV10_structure_of_the_wurtzite_phase": {"cell_A": [[9.504, 0.0, 0.0], [0.0, 10.974, 0.0], [0.0, 0.0, 10.381]], "fractional_positions": {"Al": "0.9986 0.0085 0.9980; 0.1658 0.2439 0.0008; 0.9974 0.1606 0.2481; 0.9941 0.0065 0.5015; 0.1557 0.2522 0.4999; 0.9954 0.1667 0.7501; 0.1589 0.9253 0.2556; 0.9924 0.4965 0.5086; 0.9943 0.6692 0.7445; 0.1600 0.9203 0.7490; 0.3326 0.1683 0.2587; 0.5050 0.4095 0.2560; 0.5093 0.2495 0.4948; 0.3360 0.4956 0.0075; 0.5011 0.7485 0.9962; 0.5082 0.9206 0.2571; 0.5112 0.7514 0.5042; 0.5050 0.9138 0.7430; 0.8325 0.2445 0.9961; 0.6701 0.1618 0.2576; 0.6738 0.9986 0.5009; 0.8332 0.2477 0.5028; 0.6722 0.1622 0.7431; 0.8366 0.9220 0.2567; 0.6748 0.5012 0.5041; 0.8308 0.7525 0.5058; 0.6718 0.6703 0.7449; 0.8376 0.9206 0.7444", "Sc": "0.1619 0.4101 0.2463; 0.9967 0.4950 0.9884; 0.1561 0.7547 0.0018; 0.1620 0.7538 0.4974; 0.3333 0.9961 0.0079; 0.5037 0.2521 0.0074; 0.3369 0.0015 0.4867; 0.3314 0.1635 0.7420; 0.5074 0.4147 0.7466; 0.3385 0.6717 0.2396; 0.3353 0.4962 0.4932; 0.3351 0.6702 0.7564; 0.6689 0.9990 0.9974; 0.8303 0.4111 0.2525; 0.8292 0.7539 0.9941; 0.6672 0.6705 0.2536", "Ga": "0.1634 0.4130 0.7528; 0.9945 0.6718 0.2601; 0.8317 0.4124 0.7475; 0.6620 0.5007 0.9983", "N": "0.9976 0.0010 0.1852; 0.1648 0.2314 0.1843; 0.9948 0.1677 0.4345; 0.1482 0.4139 0.4443; 0.9994 0.0053 0.6853; 0.1495 0.2503 0.6823; 0.9997 0.1712 0.9359; 0.1805 0.4064 0.9455; 0.9953 0.5114 0.1853; 0.1568 0.7629 0.2041; 0.9838 0.6582 0.4480; 0.1491 0.9288 0.4344; 0.9986 0.5031 0.6941; 0.1544 0.7568 0.6987; 0.9943 0.6653 0.9226; 0.1550 0.9285 0.9316; 0.3359 0.0006 0.2183; 0.5032 0.2436 0.2093; 0.3305 0.1869 0.4427; 0.5208 0.4123 0.4389; 0.3328 0.9837 0.6885; 0.5141 0.2402 0.6764; 0.3282 0.1681 0.9415; 0.4943 0.4236 0.9426; 0.3453 0.4881 0.1924; 0.5070 0.7699 0.1752; 0.3489 0.6759 0.4408; 0.5205 0.9101 0.4379; 0.3261 0.4966 0.6897; 0.5138 0.7533 0.6843; 0.3365 0.6607 0.9625; 0.4997 0.9044 0.9244; 0.6703 0.0014 0.2012; 0.8324 0.2349 0.1812; 0.6722 0.1626 0.4411; 0.8328 0.4122 0.4540; 0.6702 0.9984 0.6866; 0.8340 0.2442 0.6858; 0.6742 0.1697 0.9248; 0.8186 0.4046 0.9366; 0.6558 0.4952 0.1856; 0.8392 0.7633 0.1942; 0.6713 0.6656 0.4526; 0.8369 0.9169 0.4429; 0.6785 0.5102 0.6843; 0.8341 0.7557 0.6904; 0.6546 0.6637 0.9284; 0.8465 0.9269 0.9256"}}, "run_times": ["one phase's search with PET-MAD, and its r²SCAN+rVV10 relaxations in our DFT code, 2 runs (96 atoms): 180 to 212 s each on 8 vCPUs (AMD EPYC).", "one phase's r²SCAN+rVV10 relaxations in our DFT code as a clamped film, with starts and steps from PET-MAD (96 atoms): 89 s on 8 vCPUs (AMD EPYC).", "r²SCAN+rVV10 relaxations and responses to fields and strains, for 1 phase, in our DFT code (96 atoms): 528 s on 16 vCPUs (AMD EPYC).", "the phases relaxed again in r²SCAN, in our DFT code, with steps from PET-MAD (96 atoms): 57 s on 8 vCPUs (AMD EPYC).", "r²SCAN relaxations and responses to fields and strains, for 1 phase, in our DFT code (96 atoms): 422 s on 16 vCPUs (AMD EPYC).", "the phases relaxed again in PBEsol, in our DFT code, with steps from PET-MAD (96 atoms): 55 s on 8 vCPUs (AMD EPYC).", "PBEsol relaxations and responses to fields and strains, for 1 phase, in our DFT code (96 atoms): 241 s on 16 vCPUs (AMD EPYC).", "the phases relaxed again in LDA, in our DFT code, with steps from PET-MAD (96 atoms): 55 s on 8 vCPUs (AMD EPYC).", "LDA relaxations and responses to fields and strains, for 1 phase, in our DFT code (96 atoms): 222 s on 16 vCPUs (AMD EPYC).", "HSE06 single points in our DFT code, with a search for lower electronic states (96 atoms): 10 s on one H200."]}